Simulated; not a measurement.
{"formula": "AgMgVO4", "space_group": "Pnma", "property": "Seebeck coefficient against doping and temperature", "of": {"carriers": "holes"}, "method": {"name": "Boltzmann equation at a constant relaxation time, on HSE06's bands with spin–orbit coupling, as our own script fitted them to its levels and r²SCAN's", "program": "The DFT code and BoltzTraP2 26.3.1", "known_error": "In our only tests with gaps over 1 eV in r²SCAN, on three oxides and TiCoSb, whose gaps reach 2.2 eV, it fell short of all 14 measured coefficients, typically by a third. Our checks add no k-points between the lines that a note describes, so a value can occasionally be off by several times what they show, above all where many bands cross near an edge, as in a supercell."}, "notes": ["Each mass is that of one parabolic band with as many holes and the same conductivity or Seebeck coefficient.", "The values without an axis are for grains of all orientations side by side.", "While one sign of carrier conducts, the coefficient depends on how the relaxation time changes with energy, and not on its length. The second set of values has scattering in proportion to the density of states, which in doped crystals missed measurements by more, nearly always falling short, and sometimes had the wrong sign.", "Doping only moves the Fermi level in the static crystal's bands, which is crude at 10²¹ per cm³. Phonon drag and polarons are left out, and whether the crystal can be so doped or so heated isn't calculated.", "The remaining notes are on the crystal's structure and ground state.", "r²SCAN puts Cu's and Ag's filled d levels too high, so such a compound's gap is typically 0.8 to 1.5 eV too narrow, and can close."], "caution": "Some of these results are doubtful; see the notes after them.", "values": {"net_doping_per_cm3": [1e+18, 1e+19, 1e+20, 1e+21], "seebeck_coefficient_microvolt_per_K": {"300 K": [755, 557, 360, 171], "600 K": [822, 624, 425, 228], "900 K": [856, 657, 459, 261]}, "seebeck_coefficient_with_scattering_by_density_of_states_microvolt_per_K": {"300 K": [705, 507, 312, 139], "600 K": [795, 597, 399, 207], "900 K": [838, 640, 442, 246]}, "seebeck_coefficient_by_axis_microvolt_per_K": {"a": {"300 K": [744, 546, 348, 154], "600 K": [800, 602, 403, 205], "900 K": [833, 635, 436, 238]}, "b": {"300 K": [757, 558, 361, 168], "600 K": [815, 616, 418, 219], "900 K": [842, 643, 445, 246]}, "c": {"300 K": [782, 585, 392, 229], "600 K": [886, 688, 490, 292], "900 K": [918, 720, 521, 321]}}, "conductivity_over_relaxation_time_1e18_per_ohm_m_s": {"300 K": [0.0083, 0.083, 0.82, 8.0], "600 K": [0.0072, 0.072, 0.72, 7.0], "900 K": [0.0063, 0.063, 0.63, 6.2]}, "conductivity_over_relaxation_time_by_axis_1e18_per_ohm_m_s": {"a": {"300 K": [0.0077, 0.077, 0.77, 7.2], "600 K": [0.0059, 0.059, 0.58, 5.5], "900 K": [0.0046, 0.046, 0.46, 4.4]}, "b": {"300 K": [0.015, 0.15, 1.5, 14], "600 K": [0.012, 0.12, 1.2, 12], "900 K": [0.01, 0.1, 1.0, 10]}, "c": {"300 K": [0.0025, 0.025, 0.25, 2.6], "600 K": [0.0034, 0.034, 0.34, 3.6], "900 K": [0.004, 0.04, 0.4, 4.2]}}, "fermi_level_below_the_valence_band_top_eV": {"300 K": [-0.16, -0.1, -0.04, 0.03], "600 K": [-0.38, -0.26, -0.14, -0.01], "900 K": [-0.61, -0.43, -0.25, -0.07]}, "conductivity_mass_in_electron_masses": {"300 K": [3.4, 3.4, 3.4, 3.5], "600 K": [3.9, 3.9, 3.9, 4.0], "900 K": [4.4, 4.4, 4.5, 4.6]}, "seebeck_mass_in_electron_masses": {"300 K": [7.6, 7.6, 7.6, 7.4], "600 K": [6.4, 6.4, 6.3, 6.1], "900 K": [5.5, 5.5, 5.5, 5.3]}, "highest_power_factor_over_relaxation_time_1e10_W_per_m_K2_s": {"300 K": 23, "600 K": 36, "900 K": 42}, "doping_at_that_power_factor_per_cm3": {"300 K": 1e+21, "600 K": 1e+21, "900 K": 1e+21}, "seebeck_coefficient_at_that_power_factor_microvolt_per_K": {"300 K": 171, "600 K": 228, "900 K": 261}, "gap_of_these_bands_eV": 3.77}, "structure": {"cell": {"a": 9.408, "b": 6.705, "c": 5.315}, "sites": [["Ag", "4c", 0.1507, 0.25, 0.4973], ["Mg", "4a", 0, 0, 0], ["V", "4c", 0.3218, 0.25, 0.023], ["O", "4c", 0.1348, 0.25, 0.0584], ["O", "4c", 0.3841, 0.25, 0.7141], ["O", "8d", 0.1144, 0.5516, 0.6833]], "relaxed_in": "r²SCAN", "starting_structure": "a calculated one from the Materials Project"}, "ground_state": {"method": "r²SCAN", "program": "dft", "energy_above_hull_meV_per_atom": 11, "magnetic_order": "none"}, "notes_on_the_results": {"notes": ["The bands are r²SCAN's, corrected by a fit to HSE06's own levels at 38 k-points. Near the edges the fit misses a point that is left out of it by about 4 meV, on average.", "The bands have a gap of 3.77 eV, against a gap of 2.59 eV in r²SCAN with spin–orbit coupling.", "Within 0.3 eV of their top, the valence bands have maxima at the zone-boundary point k = (0, 0.5, 0.5) (one valley, shared by 2 bands), at the zone-boundary point k = (0, 0.5, 0.5) (one valley, shared by 2 bands, 0.08 eV lower) and at a point near k = (0.29, 0.45, 0.5) (one valley, shared by 2 bands, 0.29 eV lower). Here k is in the reciprocal axes of the conventional cell. Valleys with a barrier of under 15 meV between them count as one. Where two bands cross, the interpolation can make the crossing look like a valley.", "The sums count the calculated bands' states within 1.2 eV of the band edges, with BoltzTraP2's limit on the Fermi function's argument (fd._FD_XMAX) set to 60. For the second set, our script finds the mean squared velocity at each energy in bins of 0.005 meV, on up to eight randomly shifted k-meshes.", "BoltzTraP2 interpolated the bands from 388 k-points that symmetry leaves distinct, and misses further points near the edges by about 1 meV. The crystal's lattice planes lie up to 9.4 Å apart, so each k-point near a band edge was put on a line of 12 across the zone, at right angles to those planes. As a check, the sums were repeated with lines of half as many, and with a Fourier series that is smoother from one line to the next, each time with other random shifts. That changes the given tables of Seebeck coefficients and conductivities by 2% or less, with a coefficient's size taken as at least 86 μV/K and at most 500.", "The highest power factor is sought among the dopings of 10¹⁷ to 10²¹ per cm³ that give the coefficient the carriers' own sign, and leave the Fermi level within 0.5 eV of the gap. At 300, 600 and 900 K it is still rising at one of those limits."]}, "run_times": {"this_property": ["r²SCAN+SOC single point with band energies, 7 runs (28 atoms, 36 k-points): from 14 s (bands at 12 k-points) to 90 s (bands at 51 k-points) on 16 vCPUs, summing to 5.7 min.", "Gaussian-process model of a hybrid's correction to the bands, 3 runs: 2 to 3 s each on 4 vCPUs (AMD EPYC), summing to 7 s.", "HSE06+SOC single point with band energies, 5 runs (28 atoms, 18 k-points, bands at 6 k-points, light settings): 84 s to 5.6 min each on 32 vCPUs, summing to 16 min.", "r²SCAN+SOC single point with band energies, 5 runs (28 atoms, 36 k-points): from 39 s (bands at 50 k-points) to 61 s (bands at 51 k-points) on 16 vCPUs (Intel Xeon), summing to 4.3 min.", "BoltzTraP2, band interpolation and Boltzmann transport, 3 runs (28 atoms, 24 bands): from 17 s to 28 s (both of those: 388 irreducible k-points) on 4 vCPUs (AMD EPYC), summing to 68 s.", "BoltzTraP2, band interpolation and search for valleys (28 atoms, 24 bands, 142 irreducible k-points): 3 s on 4 vCPUs (AMD EPYC).", "Together these used 11 vCPU-hours."]}}